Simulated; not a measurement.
{"formula": "BiF3", "space_group": "Cmcm", "property": "refractive index and optical absorption", "method": {"name": "r²SCAN with spin–orbit coupling, by independent particles, with the shift that would give HSE06's gap without the coupling, and without excitons, local fields or phonons", "program": "dft", "known_error": "In our tests it missed 15 measured gaps of compounds of Tl, Pb or Bi by 0.4 eV on average, mostly too low, and eight refractive indices were 4% too high."}, "notes": ["Each transition is smeared by 0.1 eV, which limits how well an onset is placed.", "The remaining notes are on the crystal's structure and ground state.", "The crystal's relaxation began in space group Ama2 with 8 atoms in the primitive cell, and ended within 0.03 Å of the higher symmetry of space group Cmcm.", "Without spin–orbit coupling, the gap in r²SCAN of a compound of Pb, Bi or Po can be far wider than the real one, as it is in PbTe and Bi₂Te₃.", "With spin–orbit coupling a gap in r²SCAN is usually too narrow, so it needn't be nearer the real one than the gap without."], "caution": "The crystal's structure or ground state is in some doubt; see the notes after the results.", "values": {"refractive_index_at_long_wavelengths": 1.88, "electronic_permittivity": 3.52, "refractive_index_at_589_nm": 1.92, "refractive_index_at_589_nm_by_polarisation": {"along a": 1.94, "along b": 1.89, "along c": 1.91}, "birefringence_at_long_wavelengths": 0.045, "birefringence_at_589_nm": 0.045, "abbe_number": 33, "onset_of_direct_absorption_at_1_per_μm_eV": 5.52, "onset_above_band_gap_eV": 0.0, "onset_of_direct_absorption_at_10_per_μm_eV": 5.68, "direct_absorption_at_589_nm_per_μm": 0, "efficiency_of_an_ideal_solar_cell_0.5_μm_thick_by_direct_absorption_percent": 0.0}, "measured": ["Measured on BiF3 (cubic, Fm-3m): refractive index 1.74 (at 589 nm).", "Measured on BiF3 (phase not stated): refractive index 1.74 (at 589 nm)."], "structure": {"cell": {"a": 3.818, "b": 7.868, "c": 7.248}, "sites": [["Bi", "4c", 0, 0.2494, 0.25], ["F", "4c", 0, 0.968, 0.25], ["F", "8f", 0, 0.3358, 0.5732]], "relaxed_in": "r²SCAN", "starting_structure": "a guess, made by putting other elements into another crystal's structure, and relaxing or resizing it with learned potentials"}, "ground_state": {"method": "r²SCAN", "program": "dft", "energy_above_hull_meV_per_atom": 10, "magnetic_order": "none"}, "notes_on_the_results": {"notes": ["Every transition is moved up by 0.87 eV, which without the coupling would make the least direct gap 6.40 eV, as in HSE06. The coupling narrows r²SCAN's least direct gap by 0.88 eV, to 4.66 eV, which the shift makes 5.52 eV. It narrows r²SCAN's band gap by 0.88 eV, and the same change turns the 6.40 eV in HSE06 into 5.52 eV.", "The polarisations' onsets lie close together: their spread, from where one reaches 1 per μm to where all do, is 0.05 eV.", "Up to 13 eV, the mean ε₂, smoothed by 0.1 eV, has peaks of 5.1 at 6.4 eV, 4.6 at 8.6 eV and 5.9 at 10.1 eV.", "Without the coupling, by the same functional and shift, absorption would reach 1 per μm at 6.48 eV, which is 0.08 eV above its band gap of 6.40 eV; the spread between polarisations would be 0.59 eV; the index at 589 nm would be 1.86; the Abbe number would be 41.9; a film's efficiency would be 0.0%.", "The remaining notes are on the crystal's structure and ground state.", "The crystal lies 10 meV per atom above another structure of this formula, in space group Pnma."]}, "run_times": {"this_property": ["r²SCAN single point, 2 runs (8 atoms): 13 s (108 k-points) and 25 s (400 k-points) on 4 vCPUs (Intel Xeon).", "HSE06 single point with band energies (8 atoms, 75 k-points, bands at 8 k-points): 12 s on 16 vCPUs (Intel Xeon).", "r²SCAN+SOC single point with band energies (8 atoms, 108 k-points, with a search for the band edges over many further k-points): 7 s on 16 vCPUs (Intel Xeon).", "r²SCAN+SOC single point with independent-particle optics (8 atoms, 192 k-points, 12,288-point k-mesh for the optics, 124 bands): 11 min on 16 vCPUs (Intel Xeon).", "r²SCAN single point with independent-particle optics (8 atoms, 192 k-points, 12,288-point k-mesh for the optics, 62 bands): 80 s on 16 vCPUs (Intel Xeon).", "r²SCAN single point with independent-particle optics (8 atoms, 180 k-points, 90-point k-mesh for the optics, 62 bands, k·p interpolation between the k-points): 60 s on 4 vCPUs (Intel Xeon).", "Together these used 3.6 vCPU-hours."]}}